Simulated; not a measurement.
{"material": "amorphous SiO₂/largely crystalline HfO₂ with an oxide layer of 75% B and 25% Zr", "family": "dipole layers between amorphous silica and largely crystalline hafnia", "design": {"dopant": "B", "codopant": "Zr", "share": 25}, "added_cations_1e14_per_cm2": {"B": 5.44, "Zr": 1.81}, "method": "Learned potentials made this structure. NEP89 quenched the two films, and PET-MAD relaxed them, and then, with every mass set to 25 u, melted the middle of the stack at 5000 K, held it at 3200 K for 4.5 ps, cooled it to 1400 K in 9 ps and then to 100 K, and relaxed it. r²SCAN at 500 eV (PAW, Γ point, dipole correction) then relaxed it for up to 12 steps, towards 0.12 eV/Å. Atoms tagged 0 stayed where the potentials put them, and those tagged 2 moved as one body. The undoped stacks' and crystalline oxides' values were calculated beforehand in the DFT code, with the same PAW files. A threshold shift is the vacuum step of a blank, which is the same stack with a layer of HfO₂, less this stack's.", "check_against_measurements": "This method missed its check: for six elements, differences between mean shifts were 0.32 V off, where 0.25 was allowed and predicting no change gives 0.44. That supports a large change's direction, and not its size. The other quantities are unchecked. No measured shift was compared for B. No measured shift was compared for Zr.", "limits": "There is no silicon channel, gate metal or fixed charge, and the layer was put at the interface by hand. The potentials have no explicit long-range electrostatics. PET-MAD's energies favour large dipoles more than r²SCAN's do, so it probably exaggerates differences between layers. The slab's free faces can set its gap. The melt's height is fixed by an assumed volume for each oxide, which the added thickness mostly repeats.", "note": "This is one small glass. Its step scatters from glass to glass by 0.6 to 1.2 V, depending on the layer, so only the mean of many is a prediction. A state's shares are as the DFT code divides it among the atoms, and another division would give other shares.", "zero_of_the_shifts": "The blank only adds HfO₂ to HfO₂, which should shift nothing, yet its vacuum step lies 0.26 ± 0.05 V from that of the stack with no layer, for an unknown cause. So the zero of these shifts is unsure by about that much, and those from the blank were mostly more negative than the measured ones. This layer's mean shift is negative from the blank and positive from the stack with no layer, so the calculation doesn't show which way it moves a threshold.", "threshold_shift_of_all_cells_V": {"mean": -0.006, "standard_error": 0.083, "cells": 126, "mean_from_the_stack_with_no_layer": 0.252}, "r2SCAN": {"vacuum_step_hafnia_less_silica_eV": -1.463, "slab_gap_eV": 4.267, "highest_filled_state_shares": {"O": 0.93, "Si": 0.0, "Hf": 0.03, "B": 0.02, "Zr": 0.01}, "lowest_empty_state_shares": {"O": 0.39, "Si": 0.0, "Hf": 0.6, "B": 0.0, "Zr": 0.01}, "threshold_shift_V": -0.482, "largest_force_left_eV_per_angstrom": 0.108, "dopants": {"B": {"effective_coordination_number": 2.97, "oxygen_bond_angstrom": 1.369, "share_of_its_oxygens_on_Si": 0.12, "share_of_its_oxygens_on_Hf": 0.82}, "Zr": {"effective_coordination_number": 5.18, "oxygen_bond_angstrom": 2.091, "share_of_its_oxygens_on_Si": 0.27, "share_of_its_oxygens_on_Hf": 0.73}}, "Si_O_Si_bridges": 44, "oxygens_on_one_Si": 8, "O_O_bonds": 0}, "structure_from_the_learned_potentials": {"cell_angstrom": [10.5, 10.5, 29.0], "elements": "O O O O O Si Si O Si Si Si Si O O O O O O Si O O O Si O Si Si O Si Si O O O O O O Si O O O O Si O O O O Si Si Si O O O Si Si Si O O O O O O O Si O O O Si O O Si Si O O Hf Hf O Hf Hf O Hf O O O O O Hf O O O O Hf O O Hf Hf Hf Hf Hf O Hf O O Hf Hf O O O O O O O O Hf O O Hf O Hf O O O O O Hf O O Hf O O O O O Hf O O O O Hf O Hf O O O Hf O O O O O B O B O O O B Zr O B O O O Zr B O B", "tags": "111000101010110100111100010011000101110011101011010100111101110001110000212121122211121111122121111122212111222222222221211111122122211121121222111111111111111111111", "positions_angstrom": [[7.333, 0.674, 9.719], [1.245, 7.835, 9.734], [10.221, 9.05, 12.88], [3.056, 2.138, 5.371], [9.836, 2.84, 7.663], [6.588, 8.017, 8.62], [9.348, 8.564, 11.594], [6.633, 6.939, 7.416], [2.747, 8.236, 9.388], [5.746, 5.693, 6.928], [4.767, 7.669, 14.062], [9.728, 3.36, 6.109], [9.455, 9.716, 10.468], [6.006, 7.6, 15.088], [7.892, 8.933, 8.466], [2.223, 0.533, 11.126], [4.562, 0.267, 6.538], [6.863, 2.815, 7.603], [6.664, 7.341, 11.748], [2.533, 3.197, 10.59], [6.345, 1.494, 12.051], [6.422, 7.365, 10.118], [1.737, 2.535, 6.204], [1.404, 1.349, 7.28], [3.181, 6.99, 6.784], [0.465, 6.453, 10.042], [0.522, 5.616, 8.612], [4.098, 9.515, 7.404], [0.272, 9.633, 14.313], [4.065, 10.314, 12.731], [2.936, 9.624, 8.556], [5.341, 8.984, 8.294], [10.031, 4.957, 6.234], [0.319, 8.372, 15.317], [1.696, 6.51, 6.382], [1.508, 1.94, 10.901], [3.421, 8.638, 10.804], [7.313, 2.788, 13.772], [3.284, 7.019, 8.418], [5.412, 4.876, 8.289], [3.624, 10.203, 11.204], [0.404, 1.748, 9.778], [7.151, 5.965, 12.424], [1.871, 3.975, 6.973], [3.654, 6.515, 14.296], [6.883, 3.196, 6.009], [1.811, 4.132, 11.743], [3.782, 4.888, 14.137], [3.531, 8.483, 6.282], [2.74, 4.54, 12.956], [0.426, 2.668, 5.248], [3.377, 10.399, 14.175], [5.512, 3.273, 8.404], [0.095, 1.511, 8.236], [9.697, 7.103, 10.863], [7.798, 8.464, 12.057], [1.126, 5.44, 11.125], [8.624, 2.405, 16.204], [6.562, 4.777, 5.879], [4.776, 0.363, 10.304], [10.013, 0.391, 15.048], [8.52, 10.192, 9.245], [9.449, 0.382, 8.138], [4.343, 6.039, 6.203], [8.344, 2.953, 5.401], [6.071, 1.302, 10.492], [5.672, 2.76, 9.904], [5.283, 7.774, 12.542], [0.892, 5.282, 7.074], [4.426, 1.811, 6.162], [4.299, 2.592, 7.585], [5.72, 2.302, 5.313], [7.522, 1.686, 23.322], [0.553, 3.194, 19.645], [2.269, 0.542, 23.741], [0.555, 8.629, 19.494], [4.021, 1.692, 23.321], [3.833, 9.242, 17.962], [2.64, 0.341, 18.509], [2.266, 5.796, 23.749], [0.519, 2.946, 21.742], [9.269, 8.235, 23.69], [0.288, 7.019, 18.382], [2.091, 5.625, 17.587], [3.879, 3.17, 19.612], [5.774, 0.542, 23.744], [2.143, 1.843, 19.75], [0.481, 3.493, 17.668], [7.252, 5.522, 16.203], [4.41, 2.354, 16.456], [3.891, 1.184, 14.939], [0.517, 5.471, 21.934], [4.017, 6.946, 23.319], [9.421, 2.506, 14.121], [9.27, 9.603, 22.212], [5.329, 8.729, 16.634], [7.35, 8.139, 19.613], [2.314, 7.098, 19.448], [6.03, 5.305, 18.332], [2.27, 4.314, 20.105], [9.267, 5.794, 23.752], [0.518, 1.688, 23.322], [5.77, 9.607, 22.216], [5.84, 3.933, 20.033], [5.769, 5.798, 23.748], [2.362, 9.51, 20.121], [5.774, 0.308, 16.717], [4.436, 4.122, 17.882], [7.522, 0.22, 21.924], [5.768, 2.984, 23.696], [9.27, 2.98, 23.704], [2.268, 9.609, 22.212], [2.266, 8.237, 23.685], [0.518, 8.197, 21.732], [7.52, 6.943, 23.321], [0.518, 0.224, 21.926], [9.269, 4.353, 22.229], [7.528, 2.943, 21.743], [5.765, 8.238, 23.691], [4.298, 1.622, 18.375], [4.02, 8.198, 21.732], [5.849, 6.649, 19.93], [1.324, 4.484, 16.136], [7.782, 6.639, 18.17], [9.16, 9.066, 20.026], [7.903, 2.578, 19.621], [7.522, 3.664, 17.977], [7.524, 8.192, 21.734], [4.018, 5.47, 21.936], [9.668, 1.76, 18.993], [4.022, 0.224, 21.928], [5.769, 4.358, 22.226], [2.271, 2.983, 23.696], [8.929, 7.25, 16.147], [0.587, 2.777, 15.25], [4.987, 7.049, 17.716], [0.517, 6.945, 23.318], [3.234, 4.048, 15.449], [4.17, 7.934, 19.564], [9.268, 0.537, 23.742], [9.265, 4.074, 20.153], [7.521, 5.47, 21.935], [2.266, 4.356, 22.225], [4.021, 2.946, 21.739], [2.133, 1.486, 16.926], [5.73, 9.253, 20.114], [6.995, 9.244, 17.838], [1.796, 10.164, 14.076], [7.446, 1.881, 12.738], [0.824, 2.817, 12.177], [8.049, 6.458, 16.804], [4.052, 9.01, 14.849], [8.716, 1.439, 12.543], [5.279, 4.499, 13.898], [1.572, 6.492, 18.435], [0.1, 1.479, 16.888], [0.728, 10.112, 18.092], [6.631, 0.127, 17.777], [7.047, 1.018, 18.685], [9.184, 4.432, 13.947], [0.352, 6.02, 15.468], [7.253, 4.881, 14.097], [7.489, 2.97, 16.738], [6.268, 2.925, 16.151], [10.214, 7.194, 15.652]]}, "structure_after_r2SCAN": {"cell_angstrom": [10.5, 10.5, 29.0], "elements": "O O O O O Si Si O Si Si Si Si O O O O O O Si O O O Si O Si Si O Si Si O O O O O O Si O O O O Si O O O O Si Si Si O O O Si Si Si O O O O O O O Si O O O Si O O Si Si O O Hf Hf O Hf Hf O Hf O O O O O Hf O O O O Hf O O Hf Hf Hf Hf Hf O Hf O O Hf Hf O O O O O O O O Hf O O Hf O Hf O O O O O Hf O O Hf O O O O O Hf O O O O Hf O Hf O O O Hf O O O O O B O B O O O B Zr O B O O O Zr B O B", "tags": "111000101010110100111100010011000101110011101011010100111101110001110000212121122211121111122121111122212111222222222221211111122122211121121222111111111111111111111", "positions_angstrom": [[7.41, 0.682, 9.728], [1.314, 7.804, 9.818], [10.418, 8.808, 12.795], [3.056, 2.138, 5.371], [9.836, 2.84, 7.663], [6.588, 8.017, 8.62], [9.429, 8.447, 11.563], [6.633, 6.939, 7.416], [2.788, 8.234, 9.397], [5.746, 5.693, 6.928], [5.036, 7.168, 13.989], [9.728, 3.36, 6.109], [9.497, 9.623, 10.453], [6.396, 6.966, 14.851], [7.892, 8.933, 8.466], [2.361, 0.491, 11.252], [4.562, 0.267, 6.538], [6.863, 2.815, 7.603], [6.809, 7.181, 11.659], [2.607, 3.106, 10.518], [6.575, 1.49, 12.061], [6.478, 7.31, 10.07], [1.737, 2.535, 6.204], [1.404, 1.349, 7.28], [3.181, 6.99, 6.784], [0.55, 6.399, 10.055], [0.522, 5.616, 8.612], [4.098, 9.515, 7.404], [0.624, 9.058, 14.252], [4.346, 10.079, 12.719], [2.936, 9.624, 8.556], [5.341, 8.984, 8.294], [10.031, 4.957, 6.234], [0.77, 7.605, 14.93], [1.696, 6.51, 6.382], [1.61, 1.848, 10.878], [3.548, 8.608, 10.766], [7.706, 2.792, 13.67], [3.284, 7.019, 8.418], [5.412, 4.876, 8.289], [3.769, 10.145, 11.238], [0.49, 1.64, 9.778], [7.422, 5.807, 12.201], [1.871, 3.975, 6.973], [3.918, 6.064, 14.353], [6.883, 3.196, 6.009], [1.964, 4.061, 11.692], [4.13, 4.469, 14.015], [3.531, 8.483, 6.282], [2.959, 4.252, 12.909], [0.426, 2.668, 5.248], [3.721, 9.899, 14.178], [5.512, 3.273, 8.404], [0.095, 1.511, 8.236], [9.737, 6.987, 10.817], [7.876, 8.353, 12.048], [1.298, 5.397, 11.118], [9.139, 2.12, 15.946], [6.562, 4.777, 5.879], [4.868, 0.394, 10.348], [10.421, -0.359, 15.217], [8.558, 10.159, 9.254], [9.449, 0.382, 8.138], [4.343, 6.039, 6.203], [8.344, 2.953, 5.401], [6.174, 1.328, 10.521], [5.725, 2.766, 9.91], [5.379, 7.407, 12.444], [0.892, 5.282, 7.074], [4.426, 1.811, 6.162], [4.299, 2.592, 7.585], [5.72, 2.302, 5.313], [8.123, 0.978, 23.226], [1.123, 2.474, 19.519], [2.87, -0.166, 23.646], [1.159, 7.874, 19.418], [4.622, 0.984, 23.226], [4.413, 8.671, 17.814], [3.07, -0.327, 18.34], [2.867, 5.088, 23.654], [1.119, 2.238, 21.647], [9.87, 7.528, 23.595], [0.91, 6.247, 18.325], [2.808, 5.092, 17.37], [4.449, 2.463, 19.523], [6.374, -0.166, 23.649], [2.709, 1.127, 19.672], [1.027, 3.005, 17.605], [7.67, 5.031, 16.164], [4.954, 1.861, 16.369], [4.238, 0.61, 15.041], [1.117, 4.763, 21.839], [4.617, 6.238, 23.224], [9.838, 2.57, 13.884], [9.87, 8.895, 22.117], [5.883, 8.174, 16.519], [7.942, 7.506, 19.518], [2.956, 6.403, 19.353], [6.567, 4.721, 18.237], [2.851, 3.604, 19.986], [9.867, 5.086, 23.656], [1.119, 0.981, 23.227], [6.371, 8.899, 22.121], [6.449, 3.223, 19.928], [6.369, 5.09, 23.653], [2.99, 8.82, 20.006], [6.417, -0.29, 16.561], [4.967, 3.519, 17.829], [8.122, -0.487, 21.828], [6.369, 2.276, 23.601], [9.87, 2.272, 23.609], [2.869, 8.902, 22.117], [2.866, 7.529, 23.59], [1.119, 7.489, 21.637], [8.12, 6.235, 23.226], [1.119, -0.484, 21.831], [9.869, 3.645, 22.134], [8.129, 2.236, 21.648], [6.366, 7.53, 23.596], [4.76, 0.991, 18.173], [4.62, 7.49, 21.637], [6.406, 6.004, 19.842], [1.881, 3.887, 16.086], [8.403, 6.005, 18.13], [9.758, 8.357, 19.946], [8.41, 2.002, 19.493], [8.048, 3.117, 17.851], [8.124, 7.485, 21.639], [4.619, 4.762, 21.84], [10.183, 1.15, 18.737], [4.623, -0.484, 21.833], [6.37, 3.65, 22.131], [2.871, 2.275, 23.601], [9.418, 6.656, 16.032], [0.982, 2.313, 15.035], [5.61, 6.503, 17.615], [1.118, 6.237, 23.223], [3.776, 3.47, 15.277], [4.744, 7.357, 19.456], [9.868, -0.171, 23.647], [9.859, 3.366, 20.065], [8.121, 4.762, 21.84], [2.867, 3.648, 22.13], [4.621, 2.238, 21.644], [2.41, 0.906, 16.876], [6.328, 8.621, 20.022], [7.561, 8.633, 17.747], [2.157, 9.589, 14.032], [7.729, 1.788, 12.726], [0.907, 2.779, 12.127], [8.572, 5.877, 16.755], [4.486, 8.534, 14.791], [8.966, 1.244, 12.581], [5.622, 4.28, 13.587], [2.23, 5.82, 18.31], [0.448, 0.968, 16.676], [1.277, 9.294, 18.034], [7.219, -0.478, 17.66], [7.58, 0.424, 18.586], [9.503, 4.471, 13.72], [0.804, 5.328, 15.444], [7.542, 4.854, 13.946], [7.999, 2.54, 16.56], [6.766, 2.414, 16.019], [10.674, 6.518, 15.477]]}, "run_times": ["melt and quench of 2 cells with the learned potential PET-MAD, 64 runs (165 atoms): 2,003 to 8,393 s each on 4 vCPUs (AMD EPYC, Intel Xeon).", "r²SCAN relaxation, 128 runs (165 atoms): 113 to 844 s each on 16 vCPUs (AMD EPYC, Intel Xeon).", "HSE06 single point, 4 runs (165 atoms): 447 to 680 s each on 16 vCPUs (AMD EPYC, Intel Xeon)."]}